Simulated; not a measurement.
{"formula": "LaNp2O6", "space_group": "P-1", "property": "magnetic ground state among collinear orders", "method": {"name": "r²SCAN+U (U = 1 eV on Np)", "program": "dft", "known_error": "Our tests don't give its error for the magnetic order of a compound of Np or Pu, and it can choose the wrong order, or give one to a crystal that really has none."}, "notes": ["The moments are spins alone, and a site's is that within a sphere whose radius is about 0.4 of its atom's shortest bond.", "A label such as Np1 counts that element's sites, in the structure's order.", "The values with spin–orbit coupling rest on a further run, with no atom moved and the spins started along c. All the others leave it out. A small change in an actinide's spin doesn't show that the coupling matters little.", "The moments on neptunium are the spins alone, without the orbital moment, which opposes the spin and is usually as large or larger. The real moments on neptunium, and their order, may be quite different, or they may vanish.", "With spin–orbit coupling a gap in r²SCAN+U is usually too narrow, so it needn't be nearer the real one than the gap without.", "With a U, an order of the f orbitals can distort a crystal far more than it really does."], "caution": "Some of these results are doubtful; see the notes after them.", "values": {"magnetic_order": "ferromagnetic", "kind_of_order_is_decided_in_this_method": false, "net_moment_μB_per_formula_unit": 5.0, "magnetisation_T": 0.47, "site_moments_μB": {"Np1": 1.89, "Np2": 2.55, "O4": -0.05, "O1": -0.07, "O3": -0.08, "O5": -0.05}, "with_spin_orbit": {"sizes_of_spin_moments_μB": {"Np": {"from": 1.77, "to": 2.43}}, "net_spin_moment_μB_per_formula_unit": 4.78}, "without_it_on_the_same_k_points": {"sizes_of_spin_moments_μB": {"Np": {"from": 1.89, "to": 2.55}}, "net_spin_moment_μB_per_formula_unit": 5.0}, "list_of_orders_from_another_structure_or_filling": [{"order": "parallel spins", "energy_meV_per_magnetic_atom": 0}, {"order": "spins opposed in none of the Np–Np pairs at 3.72 Å, none at 3.80 Å, half at 6.67 Å and all at 6.70 Å", "energy_meV_per_magnetic_atom": 0.2}, {"order": "spins opposed in none of the Np–Np pairs at 3.72 Å, 1/4 at 3.80 Å, 3/8 at 6.67 Å and none at 6.70 Å", "energy_meV_per_magnetic_atom": 1.5}, {"order": "spins opposed in none of the Np–Np pairs at 3.72 Å, half at 3.80 Å, 1/4 at 6.67 Å and none at 6.70 Å", "energy_meV_per_magnetic_atom": 2.8}, {"order": "spins opposed in all of the Np–Np pairs at 3.72 Å, half at 3.80 Å, 3/4 at 6.67 Å and all at 6.70 Å", "energy_meV_per_magnetic_atom": 77}]}, "structure": {"cell": {"a": 3.938, "b": 6.823, "c": 9.266, "alpha": 90.26, "beta": 90.64, "gamma": 91.22}, "sites": [["La", "1a", 0, 0, 0], ["La", "1e", 0.5, 0.5, 0], ["Np", "2i", 0.0064, 0.3297, 0.6612], ["Np", "2i", 0.4928, 0.8363, 0.6635], ["O", "2i", 0.0148, 0.6637, 0.1138], ["O", "2i", 0.0153, 0.9999, 0.7272], ["O", "2i", 0.0248, 0.3329, 0.4322], ["O", "2i", 0.4719, 0.4983, 0.7202], ["O", "2i", 0.4776, 0.8333, 0.4132], ["O", "2i", 0.4963, 0.1723, 0.0985]], "relaxed_in": "r²SCAN+U (U = 1 eV on Np)", "starting_structure": "a calculated one from the Alexandria database"}, "ground_state": {"method": "r²SCAN+U", "program": "dft", "energy_above_hull_meV_per_atom": 11}, "notes_on_the_results": {"notes": ["By their coarse meshes of k-points, the list's energies can be several meV off.", "The runs in the list of orders had another structure, spin state or filling of the orbitals than the ground state, so their energies don't measure the coupling of its spins.", "The crystal's relaxation began in space group P-3m1 with 9 atoms in the primitive cell, and didn't keep that symmetry.", "The magnetic order is undecided, since an order that lay near or below parallel spins in rougher runs has no final run on this structure. The values are for the lowest that has one.", "This is the lowest state found from 16 collinear starts. The list's distances and energies, per Np, are from rougher runs with fewer k-points, on the structure to which parallel spins first relaxed. With the two compared states relaxed and with the full k-points, the best other state (spins opposed in none of the pairs at 3.72 Å, 1/4 at 3.80 Å, 3/8 at 6.67 Å and none at 6.70 Å) lies 5.3 meV per Np higher. The list leaves out further states, from +3.1 up. In the list, the state at +77 is a metal.", "Parallel spins gain 69 meV per Np by a distortion that changes the crystal's symmetry, to which an opposed order led. Much of that gain may come from another filling of the f orbitals, and not from the atoms' moves.", "Another order, which lay 0.2 meV per Np above parallel spins in the rougher runs, has no final run on this state's structure. So their lead may be smaller.", "The electrons with a U may settle in several states, and this is the lowest that a search found in this cell. The orbitals with a U have less symmetry than the starting structure, and the atoms were free to follow."]}}